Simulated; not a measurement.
{"formula": "Ag2SeF6", "space_group": "P4_2/mnm", "property": "Bader charges", "method": {"name": "r²SCAN, with Bader's analysis of the density", "program": "our DFT code", "known_error": "In our tests on over 100 crystals, our DFT code's and VASP's mean charges of an element differed by 0.01 e in the median, and by about 0.3 e at most, in perchlorates, where our DFT code's match a calculation with all the electrons."}, "notes": ["A Bader charge is not an oxidation state: in a salt it's usually smaller, and in an alloy it also counts how the atoms share the space.", "Our own script averages the atoms' charges, and gives any maximum of the density on a bond between two like atoms of a non-metal or metalloid to those atoms.", "The remaining notes are on the crystal's structure and ground state.", "r²SCAN puts Cu's and Ag's filled d levels too high, so such a compound's gap is typically 1 to 2 eV too narrow, and can close."], "structure": {"cell": {"a": 5.258, "c": 10.411}, "sites": [["Ag", "4e", 0, 0, 0.3397], ["Se", "2a", 0, 0, 0], ["F", "4f", 0.2612, 0.2612, 0], ["F", "8j", 0.3211, 0.3211, 0.3626]], "relaxed_in": "r²SCAN", "starting_structure": "a calculated one from the Open Quantum Materials Database"}, "values": {"mean_charges_e": {"Ag": 0.84, "Se": 2.32, "F": -0.67}, "mean_basin_volumes_Å3": {"Ag": 20.6, "Se": 9.7, "F": 15.3}}, "ground_state": {"method": "r²SCAN", "program": "our DFT code", "energy_above_hull_meV_per_atom": 63, "magnetic_order": "none"}, "run_times": {"this_property": ["Our DFT code, r²SCAN single point with Bader charges (18 atoms, 128 k-points): 22 s on 4 vCPUs (AMD EPYC)."]}}